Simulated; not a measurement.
{"formula": "LaIr4Se8", "space_group": "R-3m", "property": "orbital make-up of the electronic states", "method": {"name": "r²SCAN, with Löwdin's projections of the states", "program": "our DFT code", "known_error": "In our tests on 61 crystals, our DFT code and VASP agreed within 0.05 eV on a centre and 1 point on a share nine times in ten, but another choice of orbitals often changes a share by 10 to 60% of itself, and typically moves a centre by 0.1 eV, or by 0.3 for an early metal's d and 0.7 for a metal's p."}, "notes": ["Our DFT code projects the states on free atoms' orbitals, made orthogonal by Löwdin's method, and our own script averages over energy, so counts and shares are approximate.", "A shell's centre is the mean energy of the middle 80% of its filled states, over all its element's atoms, and its marks are the means around their 10% and 90% points. Its count includes its share of the bonds, so a formally empty shell has one too.", "Energies are from the Fermi level, and states are counted down to −12 eV, or −17 for La 5d and Se 4p. A shell may have gaps between its marks, so its centre is a mean and needn't be a level. Weight in a distant band can pull a mark far out, and the centre too.", "Densities of states are of both spins, and are converged to about 5%, except beside narrow peaks and in dips. Those at the Fermi level are averaged over about 0.1 eV, so beside a steep edge they take in its tail.", "The rest of the states lies in shells that aren't named, such as most elements' outer s, or in no orbital, as between the atoms. Most metals' empty p shells aren't projected on, so their neighbours' counts and shares take in part of that weight.", "The d shell of La is wide enough to take in part of the neighbours' states, so its weight in the filled states and at the Fermi level can be too high.", "The f shell of La is empty in the free atom, so its count is mixed in from other states, and its weight in the filled states and at the Fermi level depends much on the projection.", "These states are calculated without spin–orbit coupling, which would split Ir 5d and Se 4p."], "values": {"filled_shells": {"La 5d": {"electrons_per_atom": 1.9, "centre_eV": null, "lower_mark_eV": null, "upper_mark_eV": -1.2}, "La 4f": {"electrons_per_atom": 0.3, "centre_eV": -1.65, "lower_mark_eV": -4.5, "upper_mark_eV": -0.4}, "Ir 5d": {"electrons_per_atom": 7.7, "centre_eV": -2.61, "lower_mark_eV": -5.2, "upper_mark_eV": -0.6}, "Se 4p": {"electrons_per_atom": 4.3, "centre_eV": -3.49, "lower_mark_eV": -5.8, "upper_mark_eV": -0.7}}, "states_at_the_fermi_level_per_eV_per_atom": 0.53, "mean_states_per_eV_per_atom_in_ranges_from_the_fermi_level": {"−1.5 to 0 eV": 0.94, "−0.3 to 0 eV": 0.54, "0 to 0.3 eV": 0.26, "0 to 1.5 eV": 0.08}, "shares_at_the_fermi_level_percent": {"Se 4p": 53, "Ir 5d": 43, "La 4f": 1, "La 5d": 1, "the rest": 3}, "states_at_the_fermi_level_per_eV_per_atom_of_its_element": {"La 5d": 0.042, "La 4f": 0.056, "Ir 5d": 0.74, "Se 4p": 0.46}}, "structure": {"cell": {"a": 7.572, "c": 18.623}, "sites": [["La", "3a", 0, 0, 0], ["Ir", "3b", 0, 0, 0.5], ["Ir", "9d", 0.5, 0, 0.5], ["Se", "6c", 0, 0, 0.2346], ["Se", "18h", 0.1629, 0.8371, 0.566]], "relaxed_in": "r²SCAN", "starting_structure": "a calculated one from the Alexandria database"}, "ground_state": {"method": "r²SCAN", "program": "our DFT code", "energy_above_hull_meV_per_atom": 101, "magnetic_order": "none"}, "notes_on_the_results": {"notes": ["Part of La 5d lies far down, among the s bands, which pull its lower mark down to −12.8 eV, and can pull its centre too, which comes out at −4.30 eV, so neither is given as a value.", "Within 1.5 eV of the Fermi level the density of states, per eV and atom and averaged over about 0.1 eV, is highest (1.28) at −1.40 eV. It stays above half of that from −2.18 to −0.28 eV, which reaches beyond those 1.5 eV. Unaveraged, it is under 0.002, as in a gap or a very light band, from about +0.23 to +1.33 eV.", "The remaining notes are on the crystal's structure and ground state.", "The ground state's Fermi level lies about 0.2 eV below a gap of about 1.1 eV, with 1 hole between them for every 13 atoms."]}, "run_times": {"this_property": ["Our DFT code, r²SCAN single point with density of states (13 atoms, 6×6×6 k-mesh, 11×11×11 k-mesh for the density of states): 63 s on 16 vCPUs (Intel Xeon)."]}}